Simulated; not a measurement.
{"formula": "Mg3Ni9GeC2", "space_group": "P-3m1", "property": "orbital make-up of the electronic states", "method": {"name": "r²SCAN, with Löwdin's projections of the states", "program": "our DFT code", "known_error": "In our tests on 61 crystals, our DFT code and VASP agreed within 0.05 eV on a centre and 1 point on a share nine times in ten, but another choice of orbitals often changes a share by 10 to 60% of itself, and typically moves a centre by 0.1 eV, or by 0.3 for an early metal's d and 0.7 for a metal's p."}, "notes": ["Our DFT code projects the states on free atoms' orbitals, made orthogonal by Löwdin's method, and our own script averages over energy, so counts and shares are approximate.", "A shell's centre is the mean energy of the middle 80% of its filled states, over all its element's atoms, and its marks are the means around their 10% and 90% points. Its count includes its share of the bonds, so a formally empty shell has one too.", "Energies are from the Fermi level, and states are counted down to −12 eV, or −17 for Ge 4s, Ge 4p and C 2p. A shell may have gaps between its marks, so its centre is a mean and needn't be a level. Weight in a distant band can pull a mark far out, and the centre too.", "Densities of states are of both spins, and are converged to about 5%, except beside narrow peaks and in dips. Those at the Fermi level are averaged over about 0.1 eV, so beside a steep edge they take in its tail.", "The rest of the states lies in shells that aren't named, such as most elements' outer s, or in no orbital, as between the atoms. Most metals' empty p shells aren't projected on, so their neighbours' counts and shares take in part of that weight."], "structure": {"cell": {"a": 5.133, "c": 8.017}, "sites": [["Mg", "1a", 0, 0, 0], ["Mg", "2d", "1/3", "2/3", 0.3982], ["Ni", "3e", 0.5, 0, 0], ["Ni", "6i", 0.1633, 0.8367, 0.7275], ["Ge", "1b", 0, 0, 0.5], ["C", "2d", "1/3", "2/3", 0.8556]], "relaxed_in": "r²SCAN", "starting_structure": "a calculated one from the Alexandria database"}, "values": {"filled_shells": {"Ni 3d": {"electrons_per_atom": 8.9, "centre_eV": -2.05, "lower_mark_eV": -4.0, "upper_mark_eV": -0.9}, "Ge 4s": {"electrons_per_atom": 1.5, "centre_eV": -9.93, "lower_mark_eV": -10.5, "upper_mark_eV": -5.5}, "Ge 4p": {"electrons_per_atom": 3.6, "centre_eV": -4.2, "lower_mark_eV": -6.4, "upper_mark_eV": -1.5}, "C 2p": {"electrons_per_atom": 3.6, "centre_eV": -5.89, "lower_mark_eV": -7.1, "upper_mark_eV": -2.4}}, "states_at_the_fermi_level_per_eV_per_atom": 0.27, "mean_states_per_eV_per_atom_in_ranges_from_the_fermi_level": {"−1.5 to 0 eV": 1.26, "−0.3 to 0 eV": 0.34, "0 to 0.3 eV": 0.37, "0 to 1.5 eV": 0.35}, "shares_at_the_fermi_level_percent": {"Ni 3d": 64, "C 2p": 8, "Ge 4p": 6, "the rest": 22}, "states_at_the_fermi_level_per_eV_per_atom_of_its_element": {"Ni 3d": 0.29, "Ge 4s": 0.002, "Ge 4p": 0.23, "C 2p": 0.16}}, "ground_state": {"method": "r²SCAN", "program": "our DFT code", "energy_above_hull_meV_per_atom": 81, "magnetic_order": "none"}, "notes_on_the_results": {"notes": ["Within 1.5 eV of the Fermi level the density of states, per eV and atom and averaged over about 0.1 eV, is highest (2.18) at −1.30 eV. Within 1.5 eV of the Fermi level it is lowest (0.22) at +1.10 eV."]}, "run_times": {"this_property": ["Our DFT code, r²SCAN single point with density of states (15 atoms, 320 k-points, 1,800-point k-mesh for the density of states): 35 s on 16 vCPUs (Intel Xeon)."]}}